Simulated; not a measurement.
{"formula": "SrFe2AsN", "space_group": "Cmcm", "property": "electric field gradients and quadrupole couplings", "method": {"name": "r²SCAN", "program": "dft", "known_error": "In our tests on 74 crystals, none a known magnet or with a U, 83 quadrupole couplings lay typically 10% from the measured ones, but small ones can be far off, and in four salts with nearly degenerate d orbitals Fe's Mössbauer splittings were mostly 1.6 to 3 times too large."}, "notes": ["The gradients are for atoms at rest. Vzz is the tensor's principal value of largest size. A coupling is the size of eQVzz/h, for the isotope's tabulated quadrupole moment Q (Stone, IAEA, INDC(NDS)-0833, 2021).", "The gradients are those of the magnetic state, whose order, uneven filling of the orbitals or slight distortion can give a site a gradient or an asymmetry that the structure's symmetry forbids. Where it makes a site's atoms differ, the largest is given. An NQR line leaves out the hyperfine field of that order, which would split it.", "The remaining notes are on the crystal's structure and ground state.", "r²SCAN can give a metal moments that are too large, or that the real one lacks, and can choose the wrong order."], "caution": "Some of these results are doubtful; see the notes after them.", "values": {"sites": {"Sr": {"Vzz_1e21_V_per_m2": 4.42, "asymmetry": 0.55, "isotope": "87Sr", "quadrupole_coupling_size_MHz": 32.6, "highest_NQR_line_MHz": 5.29}, "Fe": {"Vzz_1e21_V_per_m2": -2.79, "asymmetry": 0.55}, "As": {"Vzz_1e21_V_per_m2": -6.02, "asymmetry": 0.72, "Vzz_axis": "along b", "isotope": "75As", "quadrupole_coupling_size_MHz": 45.3, "highest_NQR_line_MHz": 24.5}, "N": {"Vzz_1e21_V_per_m2": -0.95, "asymmetry": 0.06, "isotope": "14N", "quadrupole_coupling_size_MHz": 0.47, "highest_NQR_line_MHz": 0.36}}}, "structure": {"cell": {"a": 3.797, "b": 11.11, "c": 7.375}, "sites": [["Sr", "4c", 0, 0.4582, 0.25], ["Fe", "8f", 0, 0.1625, 0.0503], ["As", "4c", 0, 0.7317, 0.25], ["N", "4a", 0, 0, 0]], "relaxed_in": "r²SCAN", "starting_structure": "a calculated one, made by putting other elements into a structure from the Materials Project or the Crystallography Open Database and relaxing it with the learned potential PET-OMat"}, "ground_state": {"method": "r²SCAN", "program": "dft", "energy_above_hull_meV_per_atom": 37, "magnetic_order": "antiferromagnetic"}, "notes_on_the_results": {"notes": ["By Löwdin's projections, As's p orbital along the axis of Vzz holds 1.36 electrons, and the two across it 1.35 each on average. These counts move charge from anions to cations, so they compare only between sites with like neighbours, and to about 0.03 electron. In our tests an imbalance of under 0.2 electron followed the gradient poorly.", "At Sr, Fe and N, a coarser mesh of k-points may change the gradient by up to a quarter, or by 0.04 × 10²¹ V/m² where it is small.", "The remaining notes are on the crystal's structure and ground state.", "The ground state's bands, in r²SCAN, touch or overlap only slightly, and that functional can close a real gap."]}, "run_times": {"this_property": ["r²SCAN single point with electric field gradients, 2 runs (20 atoms, spin-polarised): 42 s (300 k-points) and 75 s (576 k-points) on 16 vCPUs (AMD EPYC).", "r²SCAN single point (20 atoms, 300 k-points, spin-polarised): 64 s on 16 vCPUs (AMD EPYC).", "Together these used 48 vCPU-minutes."]}}